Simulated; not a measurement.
{"formula": "Ca3BiP", "space_group": "P2/m", "property": "electric field gradients and quadrupole couplings", "method": {"name": "r²SCAN+rVV10", "program": "dft", "known_error": "In our tests on 74 crystals, 83 quadrupole couplings of various elements lay typically 10% from the measured ones, and within 25% four times in five, though small ones can be far off."}, "notes": ["The gradients are for atoms at rest. Vzz is the tensor's principal value of largest size. A coupling is the size of eQVzz/h, for the isotope's tabulated quadrupole moment Q (Stone, IAEA, INDC(NDS)-0833, 2021, and for Bi arXiv:2503.19488). A site's number counts its element's sites in the structure's order. The gradients are calculated with harder PAW data than usual, which can change the gradients at elements other than Bi by about a tenth.", "Spin–orbit coupling is left out, which can move the gradients at and beside Bi. In our tests it moved some heavy elements' by next to nothing, and Bi's in Bi₂Se₃ by over half."], "caution": "Some of these results are doubtful; see the notes after them.", "structure": {"cell": {"a": 6.742, "b": 5.383, "c": 8.355, "beta": 92.76}, "sites": [["Ca", "1a", 0, 0, 0], ["Ca", "1d", 0.5, 0, 0], ["Ca", "2m", 0.2278, 0, 0.3823], ["Ca", "2n", 0.2407, 0.5, 0.7622], ["Bi", "2n", 0.261, 0.5, 0.1693], ["P", "2m", 0.2208, 0, 0.7117]], "relaxed_in": "r²SCAN+rVV10", "starting_structure": "a calculated one from the Alexandria database"}, "values": {"sites": {"Ca1": {"Vzz_1e21_V_per_m2": -4.28, "asymmetry": 0.41, "isotope": "43Ca", "quadrupole_coupling_size_MHz": 4.23, "highest_NQR_line_MHz": 0.89}, "Ca2": {"Vzz_1e21_V_per_m2": -3.07, "asymmetry": 0.43, "isotope": "43Ca", "quadrupole_coupling_size_MHz": 3.03, "highest_NQR_line_MHz": 0.636}, "Ca3": {"Vzz_1e21_V_per_m2": -2.4, "asymmetry": 0.26, "isotope": "43Ca", "quadrupole_coupling_size_MHz": 2.37, "highest_NQR_line_MHz": 0.504}, "Ca4": {"Vzz_1e21_V_per_m2": -6.6, "asymmetry": 0.4, "isotope": "43Ca", "quadrupole_coupling_size_MHz": 6.51, "highest_NQR_line_MHz": 1.37}, "Bi": {"Vzz_1e21_V_per_m2": -17.3, "asymmetry": 0.76, "Vzz_axis": "along a (towards a neighbouring Ca)", "isotope": "209Bi", "quadrupole_coupling_size_MHz": 177, "highest_NQR_line_MHz": 28.0}, "P": {"Vzz_1e21_V_per_m2": -3.06, "asymmetry": 0.85}}}, "ground_state": {"method": "r²SCAN+rVV10", "program": "dft", "energy_above_hull_meV_per_atom": 64, "magnetic_order": "none"}, "notes_on_the_results": {"notes": ["By Löwdin's projections, Bi's p orbital along the axis of Vzz holds 1.44 electrons, and the two across it 1.40 each on average. These counts move charge from anions to cations, so they compare only between sites with like neighbours, and to about 0.03 electron. In our tests an imbalance of under 0.2 electron followed the gradient poorly.", "At Ca1, Ca2, Ca3, Ca4 and P, a coarser mesh of k-points may change the gradient by up to a quarter, or by 0.04 × 10²¹ V/m² where it is small.", "Where the asymmetry is near 1, Vzz's sign and axis say little.", "The remaining notes are on the crystal's structure and ground state.", "The crystal lies 64 meV per atom above another structure of this formula, one from OQMD in space group Pnma.", "The ground state's bands, in r²SCAN+rVV10, touch or overlap only slightly, and that functional can close a real gap."]}, "run_times": {"this_property": ["r²SCAN+rVV10 single point with electric field gradients, 2 runs (10 atoms, 800 eV cutoff): 38 s (640 k-points) and 60 s (1,320 k-points) on 16 vCPUs (AMD EPYC).", "r²SCAN+rVV10 single point (10 atoms, 288 k-points): 32 s on 16 vCPUs (Intel Xeon).", "Together these used 35 vCPU-minutes."]}}